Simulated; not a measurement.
{"formula": "CsCu2I3", "space_group": "Cmcm", "property": "a U for most anions' p and metals' d shells, and the gap", "method": {"name": "ACBN0, starting from the crystal as relaxed in r²SCAN+rVV10", "program": "Octopus 16.4; Quantum ESPRESSO 7.5", "run_in": "PBEsol+U by ACBN0", "as_run": ["Octopus calculated a U, less its J, for each shell below, from its own orbitals and occupations by ACBN0, self-consistently in PBEsol, without spin or spin–orbit coupling and with no atom moved."], "by_quantity": ["band gap: PBEsol with ACBN0's U's"], "in_general": "ACBN0 gives most anions' p shells and most metals' filled or filling d shells a U, from their Hartree–Fock energy, self-consistently in PBEsol without spin–orbit coupling. Its orbitals aren't orthogonalised, which can change gaps by 1 eV. A magnet starts from its ground state's order, and its orbitals' states aren't searched. On 67 crystals, four magnetic, our tests missed measured gaps by 0.5 eV on average, and by up to 2.4. Octopus calculates the U's and the bands, and Quantum ESPRESSO checks the gap with the same U's. Our own scripts read the gaps from them."}, "notes": ["Octopus calculated a U, less its J, for each shell below, from its own orbitals and occupations by ACBN0, self-consistently in PBEsol, without spin or spin–orbit coupling and with no atom moved.", "The band edges were sought on the k-mesh, and at the ground state's own edges and nearest valleys."], "values": {"band_gap_by_ACBN0_in_eV": 3.0, "mean_U_of_the_most_electronegative_anion's_p_shell_by_ACBN0_in_eV": 2.2}, "structure": {"cell": {"a": 10.077, "b": 13.066, "c": 6.178}, "sites": [["Cs", "4c", 0, 0.1625, 0.25], ["Cu", "8e", 0.3709, 0, 0], ["I", "4c", 0, 0.63, 0.25], ["I", "8g", 0.2219, 0.8846, 0.25]], "relaxed_in": "r²SCAN+rVV10", "starting_structure": "a measured one from the Crystallography Open Database"}, "notes_on_the_results": {"notes": ["Hubbard U: Cu 3d 9.83, I1 5p 1.86 and I2 5p 2.31 eV. No other shell gets one. A state counts towards a U by its share on that shell, so the U is smaller, often by half, where the shell's band mixes with another.", "Band gap: those U's give 3.00 eV (Quantum ESPRESSO, which checks it, gives 3.03 eV). It is direct. In plain PBEsol, on the same structure, the gap is 1.75 eV."]}, "run_times": {"this_calculation": ["Octopus, PBEsol ACBN0 self-consistent DFT+U ground state with a second run without U (12 atoms, 16 k-points, 36×50×50 real-space grid): 26 min on 16 vCPUs (AMD EPYC)."]}}